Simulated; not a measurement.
{"formula": "BaIrF6", "space_group": "R-3", "property": "band gap", "method": {"name": "HSE06, without phonons or spin–orbit coupling", "program": "The DFT code (and the DFT code for the ground state's spin–orbit coupling)", "known_error": "In our one test on a magnet of a 4d or 5d metal HSE06's gap was about 2 eV wider than the measured one, and in 44 magnetic insulators of 3d metals it missed by 0.7 eV on average."}, "notes": ["The least direct gap is taken within one spin.", "Spin–orbit coupling, which is left out, may change this gap.", "An atomic sphere holds only a third to three quarters of a 4d or 5d ion's spin.", "Coordinates of k are in the reciprocal axes of the conventional cell.", "The remaining notes are on the crystal's structure and ground state.", "A crystal with this formula and space group has been made, but this one began from another, predicted structure, and needn't have the same arrangement of atoms.", "The magnetic orders were compared without spin–orbit coupling, which is strong on Ir, and can change which is lowest.", "r²SCAN can choose the wrong magnetic order, or give one to a crystal that really has none."], "caution": "The crystal's structure or ground state is in some doubt; see the notes after the results.", "values": {"band_gap_eV": 2.06, "gap_type": "indirect", "valence_top_at": "zone-boundary point k = (0.5, 0, 0.5)", "conduction_bottom_at": "Γ", "least_direct_gap_eV": 2.19, "least_direct_gap_at": "zone-boundary point k = (0.5, 0, 0.5)", "band_gap_with_spin_orbit_eV": null, "sizes_of_the_largest_moments_within_atomic_spheres_μB": {"Ir": 0.55}}, "structure": {"cell": {"a": 5.422, "c": 15.48}, "sites": [["Ba", "3a", 0, 0, 0], ["Ir", "3b", 0, 0, 0.5], ["F", "18f", 0.0168, 0.4225, 0.0917]], "relaxed_in": "r²SCAN", "starting_structure": "a calculated one from the Alexandria database"}, "ground_state": {"method": "r²SCAN", "program": "The DFT code, and the DFT code for spin–orbit coupling, in r²SCAN's locally collinear form", "energy_above_hull_meV_per_atom": 68, "band_gap_eV": 0.45, "band_gap_with_spin_orbit_eV": 0.7, "magnetic_order": "ferromagnetic", "kind_of_order_is_decided_in_this_method": false}, "notes_on_the_results": {"notes": ["Both edges belong to the minority spin.", "HSE06 with spin–orbit coupling isn't set up here for magnets. The change that the coupling makes in r²SCAN would leave a gap of 2.31 eV, but what it does to this partly filled shell there needn't hold in HSE06.", "The remaining notes are on the crystal's structure and ground state.", "The crystal lies 68 meV per atom above another structure of this formula, a measured one (COD 2016268) in space group R-3 too but with its atoms arranged differently.", "The magnetic order is undecided, since the lowest states are too close to rank with confidence.", "The gap depends on the order: in r²SCAN and on the same k-points, another state, with opposed spins and no net moment, has a gap that is 0.12 eV wider.", "Spin–orbit coupling takes the ground state's largest spin moment from 0.52 to 0.07 μB.", "The two runs' gaps are 0.73 eV with the coupling and 0.47 eV without it, and the gap that is given adds that change to the ground state's own.", "With spin–orbit coupling, Ir's spin density can point many ways within each atom, and r²SCAN has no unique form for that. The run with it takes the locally collinear form, which follows the spin's direction at each point. The gap and Ir's spin can depend strongly on that choice, and on the code. The projected form, which is the DFT code's default and takes only the spin along one axis, tends to give narrower gaps, and the multicollinear form wider ones. None is known to be the most accurate."]}, "run_times": {"this_property": ["HSE06 single point (8 atoms, 4×4×4 k-mesh, spin-polarised): 16 s on 16 vCPUs (AMD EPYC)."]}}